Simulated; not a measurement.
{"formula": "TlGaSe2", "space_group": "I4/mcm", "property": "relaxed structure and formation energy", "method": {"name": "r²SCAN+rVV10", "program": "our DFT code", "known_error": "On compounds with a large volume per atom in our tests, it missed measured formation enthalpies by 0.06 eV per atom and volumes by 1.7% on average. Its competing phases and elements may have used one too. Put on one zero, their energies agreed within 0.13 meV per atom in nine of ten, but about one magnetic run in fifty ended in another state."}, "notes": ["A learned potential took the relaxation's first steps, and DFT finished it. No distortion of lower symmetry was looked for, except any that an order of spins or orbitals brings, so the crystal may be unstable against one.", "The values with spin–orbit coupling rest on a further run, with no atom moved. All the others leave it out. In our tests on six compounds, our DFT code and VASP differed by 0.01 eV per atom on average in the coupling's effect on the formation energy.", "The hull is built from a list of measured and predicted phases of these elements, in the same method. Most of those were relaxed by a learned potential and then loosely by DFT, which in a few left the potential's cell as it was.", "Without spin–orbit coupling, which lowers free atoms of Tl, Pb, Bi and Po, the cohesive energy is too high.", "The measured crystal that matches it was made under high pressure, and may be only metastable at normal pressure.", "The formation energy is relative to hcp Tl, α-Ga and trigonal Se.", "Without spin–orbit coupling, a narrow gap in r²SCAN+rVV10 of a compound of Sb, Te, Hg or Tl can be too wide as well as too narrow.", "With spin–orbit coupling a gap in r²SCAN+rVV10 is usually too narrow, so it needn't be nearer the real one than the gap without."], "structure": {"cell": {"a": 8.025, "c": 6.42}, "sites": [["Tl", "4a", 0, 0, 0.25], ["Ga", "4b", 0, 0.5, 0.25], ["Se", "8h", 0.1613, 0.6613, 0]], "relaxed_in": "r²SCAN+rVV10", "before_relaxation": {"source": "a measured one from the Crystallography Open Database", "space_group": "I4/mcm", "cell": {"a": 8.053, "c": 6.417}, "sites": [["Tl", "4a", 0, 0, 0.25], ["Ga", "4b", 0, 0.5, 0.25], ["Se", "8h", 0.157, 0.657, 0]]}}, "values": {"formation_energy_eV_per_atom": -0.674, "energy_above_hull_meV_per_atom": 0, "cohesive_energy_eV_per_atom": 3.37, "band_gap_eV": 0.74, "gap_is_direct": true, "least_direct_gap_eV": 0.74, "density_g_per_cm3": 6.94, "volume_Å3_per_atom": 25.84, "magnetic_order": "none", "formation_energy_with_spin_orbit_eV_per_atom": -0.637, "band_gap_with_spin_orbit_eV": 0.53, "least_direct_gap_with_spin_orbit_eV": 0.53, "dimensions_of_bonding": 3, "is_polar": false, "nearest_neighbours_Å": {"Ga–Se": 2.43, "Tl–Tl": 3.21}, "neighbours": {"Tl": "2 Tl at 3.21 Å and 8 Se at 3.41 Å", "Ga": "4 Se at 2.43 Å [GaSe₄ tetrahedron, angles 98 to 116°]", "Se": "2 Ga at 2.43 Å (82° apart) and 4 Tl at 3.41 Å"}, "shortest_distances_of_other_pairs_Å": {"Ga–Ga": 3.21}, "lowest_mixture_of_other_formulas": [{"formula": "Ga2Se3", "space_group": "Cc", "share_of_atoms": 0.625, "formation_energy_eV_per_atom": -0.694, "structure_is_from": "the Materials Project"}, {"formula": "Tl2Se", "space_group": "P3", "share_of_atoms": 0.375, "formation_energy_eV_per_atom": -0.424, "structure_is_by_analogy": true}], "energy_above_that_mixture_meV_per_atom": -81}, "measured": ["Measured at an unlisted temperature: a = 8.053 Å and c = 6.417 Å (Zeitschrift für Naturforschung B 32, 1354, 1977; COD 7221239). That crystal was made under high pressure. The relaxed volume is 0.7% smaller. In the measured cell, the relaxed fractional coordinates put every atom within 0.05 Å of its measured place.", "Measured on TlGaSe2 (C2/c): band gap 1.93 eV.", "Measured on TlGaSe2 (C2/c): band gap 1.93 eV (indirect).", "Measured: density 6.72 g/cm³ (TlSe type, high-pressure form II, directly measured density).", "Measured: volume 26.01 Å³/atom (diffraction)."], "notes_on_the_results": {"notes": ["Through its 8 Se, Tl shares faces with 2 Tl, edges with 4 Tl and 4 Ga, and corners with 8 Tl and 8 Ga. Through its 4 Se, Ga shares edges with 4 Tl and 2 Ga, and corners with 8 Tl.", "Another structure of this formula, a measured one (COD 4000782) in space group C2/c, lies 1 meV per atom above the crystal, which counts as a tie, and its volume is about 8% larger.", "The relaxed crystal is itself among the listed phases, one from the Materials Project, and the Materials Project or the COD lists a sample in its space group.", "No moments survive from a start with parallel spins.", "The band gap is direct, at the zone-boundary point k = (1, 0, 0). Here k is in the reciprocal axes of the conventional cell."]}, "run_times": {"relaxation_and_ground_state": ["Our DFT code, r²SCAN+rVV10 single point, 2 runs (8 atoms): 6 s (4×4×4 k-mesh) and 9 s (45 k-points, spin-polarised) on 4 vCPUs (AMD EPYC).", "Our DFT code, r²SCAN+rVV10 relaxation (8 atoms, 45 k-points, 6 steps): 16 s on 4 vCPUs (AMD EPYC).", "Our DFT code, r²SCAN+rVV10 relaxation (8 atoms, 192 k-points, 4 steps): 9 s on 16 vCPUs (AMD EPYC).", "Our DFT code, r²SCAN+rVV10 single point with band energies (8 atoms, 5×5×5 k-mesh, bands at 95 k-points): 8 s on 16 vCPUs (AMD EPYC).", "Our DFT code, r²SCAN+rVV10 single point with band energies, 2 runs (8 atoms, 5×5×5 k-mesh): 7 s (bands at 17 k-points) and 11 s (bands at 18 k-points) on 4 vCPUs (AMD EPYC).", "Our DFT code, r²SCAN+rVV10+SOC single point with band energies, 2 runs (8 atoms, 4×4×4 k-mesh): 8 s (with a search for the band edges over many further k-points) and 9 s (bands at 8 k-points) on 16 vCPUs (AMD EPYC).", "Together these used 12 vCPU-minutes."]}}